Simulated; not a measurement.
{"formula": "AgCuAl2S4", "space_group": "I-42m", "property": "point defect", "of": {"defect": "Cu on Ag's site"}, "method": {"name": "r²SCAN supercell at one k-point, searched from several starting structures in PBEsol, corrected for its size, and set against HSE06's band edges", "program": "VASP 6.6.1, with our DFT code for the band edges and the permittivity, and pydefect 0.10.1 for the correction"}, "notes": ["Charges from +2 to −2 were calculated, in a supercell of 48 atoms whose images lie 10.1 Å apart. There, at one mean-value k-point, away from Γ, VASP relaxed 16 defect structures with PBEsol, and then, with r²SCAN, the best at each charge that the defect held. A relaxation stops, often at its first step in the second functional, once it is predicted to gain under 4 meV more in the first or 8 meV in the second, and that gain is counted. One that runs out of steps may have up to 50 meV left. The size correction (after Kumagai and Oba) uses a static permittivity of 7.4 to 7.9 by axis.", "Where Cu has a partly filled d or f shell, its levels are less sure, since r²SCAN misplaces such a shell.", "An electron that might trap itself beside it wasn't sought. Only the nearest neighbours are listed, so longer bonds may be left out. HSE06 often makes so wide a gap too narrow, by a few tenths of an eV or, in the widest, by over 2 eV, so levels may lie further from one edge or both than is given, and one just inside the true gap may be missed. The edges' error also passes into the formation energies of charged states, and of those with a shallow or localised carrier.", "The remaining notes are on the crystal's structure and ground state.", "r²SCAN puts Cu's and Ag's filled d levels too high, so such a compound's gap is typically 0.6 to 1.1 eV too narrow, and can close."], "caution": "Some of these results are doubtful; see the notes after them.", "structure": {"cell": {"a": 5.307, "c": 11.192}, "sites": [["Ag", "2a", 0, 0, 0], ["Cu", "2b", 0, 0, 0.5], ["Al", "4d", 0, 0.5, 0.25], ["S", "8i", 0.2329, 0.2329, 0.3651]], "relaxed_in": "r²SCAN", "starting_structure": "a calculated one from the Alexandria database"}, "values": {"host_band_gap_eV": 2.58, "stable_charges": [0], "transition_levels": [], "formation_energy_with_fermi_level_at_valence_band_top_eV": {"0": -0.09, "-1": 3.22, "-2": 5.99}, "formation_energy_with_fermi_level_in_mid_gap_eV": -0.09, "growth_for_these_energies": {"favours_the_defect": "most", "chemical_potentials_from_elements_at_0_K_eV": {"Cu": -0.23, "Ag": 0.0}, "in_equilibrium_with": ["the phases into which the crystal would decompose, in its place", "solid AgAlS₂ from the Materials Project", "solid CuAlS₂ from the Materials Project"]}}, "ground_state": {"method": "r²SCAN", "program": "our DFT code", "energy_above_hull_meV_per_atom": 39, "magnetic_order": "none"}, "notes_on_the_results": {"notes": ["Aligned by the mean electrostatic potential, HSE06's valence-band top lies 0.71 eV below r²SCAN's, and its conduction-band bottom 0.04 eV above r²SCAN's, whose gap is 1.82 eV with the supercell's settings. Unless it is said below, a deep level stays put while those edges move, so its depth changes by that edge's shift.", "The defect is neutral at every Fermi level, with no level in the gap.", "At a charge of 0, it has 4 S at 2.34 Å, where Ag had 4 S at 2.51 Å.", "These energies put the crystal 39 meV per atom above its competing phases of other formulas, so it is taken as level with them, which narrows the chemical potentials' range or fixes them.", "When neutral it costs about nothing, so it mixes freely with the host."], "on_the_method": {"known_error": "This sort of defect wasn't checked systematically, but donors' levels deeper than 0.1 eV were 0.4 eV from measured ones on average, and anion vacancies' 0.6 eV; formation energies were 0.5 eV off for Schottky and Frenkel pairs, nearly all in halides, and a like calculation of neutral oxygen vacancies was 0.8 eV off."}}, "run_times": {"this_property": ["Our DFT code, r²SCAN single point (8 atoms, 75 k-points): 5 s on 4 vCPUs (Intel Xeon 6975P-C).", "Our DFT code, HSE06 single point with band energies (8 atoms, 75 k-points, bands at 2 k-points): 33 s on 16 vCPUs (AMD EPYC).", "Our DFT code, r²SCAN single point with band energies (8 atoms, 147 k-points, bands at 4 k-points): 4 s on 4 vCPUs (Intel Xeon 6975P-C).", "Our DFT code, r²SCAN DFPT Γ-point phonons, permittivity and Born charges with their ground state (8 atoms, 5×5×5 k-mesh, further k-points of its own for the field's response): 32 s on 16 vCPUs (AMD EPYC).", "pydefect, finite-size charge corrections, 14 runs: 2 to 3 s each on 4 vCPUs (AMD EPYC), summing to 35 s.", "Its runs, timed or not, include those on the perfect crystal, and any on an element, but not those behind its hull of competing phases."]}}